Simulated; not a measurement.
{"formula": "Sr5InAl8", "space_group": "R-3m", "property": "electric field gradients and quadrupole couplings", "method": {"name": "r²SCAN", "program": "dft", "known_error": "In our tests on 74 crystals, 83 quadrupole couplings of various elements lay typically 10% from the measured ones, and within 25% four times in five, though small ones can be far off."}, "notes": ["The gradients are for atoms at rest. Vzz is the tensor's principal value of largest size. A coupling is the size of eQVzz/h, for the isotope's tabulated quadrupole moment Q (Stone, IAEA, INDC(NDS)-0833, 2021). A site's number counts its element's sites in the structure's order.", "Spin–orbit coupling is left out, which can move the gradients at and beside In. In our tests it moved some heavy elements' by next to nothing, and Bi's in Bi₂Se₃ by over half."], "caution": "Some of these results are doubtful; see the notes after them.", "structure": {"cell": {"a": 5.893, "c": 35.962}, "sites": [["Sr", "3a", 0, 0, 0], ["Sr", "6c", 0, 0, 0.1838], ["Sr", "6c", 0, 0, 0.2835], ["In", "3b", 0, 0, 0.5], ["Al", "6c", 0, 0, 0.3759], ["Al", "18h", 0.1596, 0.8404, 0.0991]], "relaxed_in": "r²SCAN", "starting_structure": "a calculated one, made by putting other elements into a structure from the Materials Project or the Crystallography Open Database and relaxing it with the learned potential PET-OMat"}, "values": {"sites": {"Sr1": {"Vzz_1e21_V_per_m2": -0.87, "asymmetry": 0.0, "isotope": "87Sr", "quadrupole_coupling_size_MHz": 6.43, "highest_NQR_line_MHz": 1.07}, "Sr2": {"Vzz_1e21_V_per_m2": 0.97, "asymmetry": 0.0, "isotope": "87Sr", "quadrupole_coupling_size_MHz": 7.18, "highest_NQR_line_MHz": 1.2}, "Sr3": {"Vzz_1e21_V_per_m2": 1.16, "asymmetry": 0.0, "isotope": "87Sr", "quadrupole_coupling_size_MHz": 8.54, "highest_NQR_line_MHz": 1.42}, "In": {"Vzz_1e21_V_per_m2": 2.38, "asymmetry": 0.0, "isotope": "115In", "quadrupole_coupling_size_MHz": 44.4, "highest_NQR_line_MHz": 7.39}, "Al1": {"Vzz_1e21_V_per_m2": -0.59, "asymmetry": 0.0, "Vzz_axis": "along c", "isotope": "27Al", "quadrupole_coupling_size_MHz": 2.1, "highest_NQR_line_MHz": 0.629}, "Al2": {"Vzz_1e21_V_per_m2": 1.59, "asymmetry": 0.21, "Vzz_axis": "at 82° to its shortest bond (to Al)", "isotope": "27Al", "quadrupole_coupling_size_MHz": 5.65, "highest_NQR_line_MHz": 1.68}}}, "ground_state": {"method": "r²SCAN", "program": "dft", "energy_above_hull_meV_per_atom": 23, "magnetic_order": "none"}, "notes_on_the_results": {"notes": ["By Löwdin's projections, Al1's p orbital along the axis of Vzz holds 0.80 electrons, and the two across it 0.76 each on average; Al2's p orbital along the axis of Vzz holds 0.64 electrons, and the two across it 0.76 each on average. These counts move charge from anions to cations, so they compare only between sites with like neighbours, and to about 0.03 electron. In our tests an imbalance of under 0.2 electron followed the gradient poorly.", "At Sr1, Sr2, Sr3 and In, a coarser mesh of k-points may change the gradient by up to a quarter, or by 0.04 × 10²¹ V/m² where it is small."]}, "run_times": {"this_property": ["r²SCAN single point with electric field gradients, 2 runs (14 atoms): 7 s (338 k-points) and 9 s (578 k-points) on 16 vCPUs (AMD EPYC).", "r²SCAN single point (14 atoms, 338 k-points): 10 s on 16 vCPUs (AMD EPYC).", "Together these used 6.9 vCPU-minutes."]}}